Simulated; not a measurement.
{"formula": "CsTaSBr4", "space_group": "C2", "property": "relaxed structure and formation energy", "method": {"name": "r²SCAN+rVV10", "program": "dft"}, "notes": ["The values with spin–orbit coupling rest on a further run, with no atom moved. All the others leave it out.", "The hull is built from a list of measured and predicted phases of these elements, in the same method. Most of those were relaxed by a learned potential and then loosely by DFT, which in a few left the potential's cell as it was.", "In our tests the cohesive energies of 22 transition metals missed by 0.4 eV per atom on average, and a compound carries its elements' errors in proportion.", "A label such as Br1 counts that element's sites, in the structure's order.", "The formation energy is relative to bcc Cs, bcc Ta, orthorhombic S₈ and solid Br₂.", "Our list of phases has no other structure of this formula, so none was compared.", "The gap of a halide in r²SCAN+rVV10 is typically 25 to 35% too narrow, by our tests."], "structure": {"cell": {"a": 11.948, "b": 5.401, "c": 7.434, "beta": 110.2}, "sites": [["Cs", "2a", 0, 0, 0], ["Ta", "2b", 0, 0.4136, 0.5], ["S", "2b", 0, 0.0142, 0.5], ["Br", "4c", 0.1509, 0.5077, 0.3432], ["Br", "4c", 0.1601, 0.5087, 0.8203]], "relaxed_in": "r²SCAN+rVV10", "before_relaxation": {"source": "a calculated one, made by putting other elements into a structure from the Materials Project or the Crystallography Open Database and relaxing it with the learned potential PET-OMat", "space_group": "C2", "cell": {"a": 14.323, "b": 5.562, "c": 7.644, "beta": 106.87}, "sites": [["Cs", "2a", 0, 0, 0], ["Ta", "2b", 0, 0.41, 0.5], ["S", "2b", 0, 0.0196, 0.5], ["Br", "4c", 0.1279, 0.5073, 0.3398], ["Br", "4c", 0.1293, 0.5044, 0.8005]]}}, "values": {"formation_energy_eV_per_atom": -1.376, "energy_above_hull_meV_per_atom": 26, "cohesive_energy_eV_per_atom": 3.96, "band_gap_eV": 2.36, "gap_is_direct": false, "least_direct_gap_eV": 2.52, "density_g_per_cm3": 4.91, "volume_Å3_per_atom": 32.16, "magnetic_order": "none", "formation_energy_with_spin_orbit_eV_per_atom": -1.373, "band_gap_with_spin_orbit_eV": 2.3, "least_direct_gap_with_spin_orbit_eV": 2.46, "dimensions_of_bonding": 3, "is_polar": true, "nearest_neighbours_Å": {"Ta–S": 2.16, "Ta–Br": 2.51, "Cs–Br": 3.7}, "neighbours": {"Cs": "10 Br at 3.70 to 3.84 Å and 2 S at 3.72 Å [CsBr₁₀S₂ cuboctahedron]", "Ta": "1 S at 2.16 Å and 4 Br (2 at 2.51 and 2 at 2.54 Å) [TaSBr₄ square pyramid]", "S": "1 Ta at 2.16 Å and 2 Cs at 3.72 Å", "Br1": "1 Ta at 2.51 Å and 2 Cs at 3.70 and 3.76 Å", "Br2": "1 Ta at 2.54 Å and 3 Cs (1 at 3.77, 1 at 3.81 and 1 at 3.84 Å)"}, "lowest_mixture_of_other_formulas": [{"formula": "CsTaBr6", "space_group": "C2/c", "share_of_atoms": 0.49, "formation_energy_eV_per_atom": -1.37, "structure_is_by_analogy": true}, {"formula": "Cs2TaSBr5", "space_group": "I4mm", "share_of_atoms": 0.367, "formation_energy_eV_per_atom": -1.575, "structure_is_by_analogy": true}, {"formula": "TaS3", "space_group": "P2_1/m", "share_of_atoms": 0.082, "formation_energy_eV_per_atom": -0.964, "structure_is_from": "the Materials Project"}, {"formula": "TaS2", "space_group": "P6_3/mmc", "share_of_atoms": 0.061, "formation_energy_eV_per_atom": -1.209, "structure_is_from": "the Materials Project"}], "energy_above_that_mixture_meV_per_atom": 26}, "notes_on_the_results": {"notes": ["DFT reaches this structure both by itself and after a learned potential has taken the relaxation's first steps. No distortion of lower symmetry was looked for, except any that an order of spins or orbitals brings, so the crystal may be unstable against one.", "The crystal's strongest bonds, judged by their lengths, formed layers before its relaxation, and now form a three-dimensional network. A bond that joins them, Cs–Br, has shortened from 5.08 to 3.81 Å.", "No moments survive from a start with parallel spins.", "The band gap is indirect, from a point near k = (0.11, 0.58, −0.07) to the zone-boundary point k = (1, 0, 0). The least direct gap lies at a point near k = (1, 0.37, 0). Here k is in the reciprocal axes of the conventional cell."], "on_the_method": {"known_error": "On compounds with a large volume per atom in our tests, it missed measured formation enthalpies by 0.06 eV per atom and volumes by 1.7% on average. Its competing phases and elements may have used any of our builds. Put on one zero, their energies agreed within 0.13 meV per atom in nine of ten, but about one magnetic run in fifty ended in another state."}}, "run_times": {"relaxation_and_ground_state": ["r²SCAN+rVV10 single point, 4 runs (7 atoms): from 7 s (30 k-points) to 14 s (200 k-points) on 4 vCPUs (AMD EPYC), summing to 44 s.", "r²SCAN+rVV10 relaxation, 3 runs (7 atoms): from 8 s (30 k-points, 2 steps) to 16 s (30 k-points, 8 steps) on 4 vCPUs (AMD EPYC), summing to 38 s.", "r²SCAN+rVV10 single point with band energies, 3 runs (7 atoms, 36 k-points): from 9 s (bands at 15 k-points) to 15 s (bands at 88 k-points) on 4 vCPUs (AMD EPYC), summing to 33 s.", "r²SCAN+rVV10+SOC single point with band energies (7 atoms, 30 k-points, bands at 13 k-points): 8 s on 16 vCPUs (AMD EPYC).", "Together these used 9.8 vCPU-minutes."]}}